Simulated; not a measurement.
{"formula": "Zr5Si3", "space_group": "P6_3/mcm", "property": "relaxed structure and ground state", "method": {"name": "PBEsol", "program": "VASP 6.6.1", "in_general": "The crystal is relaxed with density functional theory in VASP, a plane-wave PAW code, using PBEsol, a GGA functional, with spin. DFT starts from a learned potential's guess (PET-MAD or PET-OMat) where that lies near the starting structure, and from the starting structure too where the guess goes far. A few collinear magnetic orders are tried wherever a moment survives, and the relaxation keeps the starting symmetry unless such an order lowers it. All this is at 0 K, for perfectly ordered crystals, without zero-point energy, spin–orbit coupling, a Hubbard U or long-range dispersion forces. VASP gives the energies, forces and stresses, and our own optimiser moves the atoms and the cell, with the stress corrected for the finite cutoff."}, "values": {"volume_Å3_per_atom": 18.78, "density_g_per_cm3": 5.97, "formation_energy_eV_per_atom": -0.889, "band_gap_eV": 0.0, "magnetic_order": "none"}, "structure": {"cell": {"a": 7.936, "c": 5.511}, "sites": [["Zr", "4d", "1/3", "2/3", 0], ["Zr", "6g", 0.2531, 0, 0.25], ["Si", "6g", 0.6101, 0, 0.25]], "relaxed_in": "PBEsol", "starting_structure": "a measured one from the Crystallography Open Database", "before_relaxation": {"space_group": "P6_3/mcm", "cell": {"a": 7.886, "c": 5.558}, "sites": [["Zr", "4d", "1/3", "2/3", 0], ["Zr", "6g", 0.25, 0, 0.25], ["Si", "6g", 0.61, 0, 0.25]]}}, "measured": ["Measured at an unlisted temperature: a = 7.886 Å and c = 5.558 Å (Monatshefte für Chemie 84, 677, 1953; COD 1540890). The relaxed volume is 0.4% larger. In the measured cell, the relaxed fractional coordinates put every atom within 0.03 Å of its measured place."], "notes_on_the_results": {"notes": ["Relaxed Zr₅Si₃: space group P6_3/mcm, 16 atoms in the primitive cell, 18.78 Å³ per atom, 5.97 g/cm³", "Neighbours: Zr1 has 8 Zr (2 at 2.76 and 6 at 3.31 Å) and 6 Si at 2.81 Å. Zr2 has 5 Si (2 at 2.72, 1 at 2.83 and 2 at 2.96 Å) and 10 Zr (4 at 3.31, 4 at 3.41 and 2 at 3.48 Å). Si has 9 Zr at 2.72 to 2.96 Å. The shortest Si–Si distance is 3.26 Å.", "Formation energy: −0.889 eV per atom, from hcp Zr (space group P6_3/mmc) and Si (space group Fd-3m).", "Magnetism: no moments. No lower state came from starting with parallel spins.", "Band gap (PBEsol): none, so it is a metal. The density of states at the Fermi level, averaged over about 0.1 eV, is 0.41 per eV per atom."]}, "run_times": {"this_calculation": ["VASP, PBEsol single point, 4 runs (16 atoms): from 37 s (96 k-points, light settings) to 94 s (175 k-points) on 32 vCPUs, summing to 4.0 min.", "The learned potential PET-OMat, finite-difference Hessian to precondition DFT's relaxation, 2 runs (16 atoms): 9 to 10 s each on 4 vCPUs (Intel Xeon).", "VASP, PBEsol relaxation, 2 runs (16 atoms): 2.5 min (96 k-points, 4 steps) and 3.3 min (175 k-points, 3 steps) on 32 vCPUs.", "VASP, PBEsol single point with band energies (16 atoms, 175 k-points, bands at 68 k-points): 2.1 min on 32 vCPUs (Intel Xeon).", "Together these used 6.3 vCPU-hours."]}}